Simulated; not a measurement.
{"step": "HCOOH* + Cl* → HCOO* + HCl*", "face": "Ru(0001)", "about": "Part of a network of reactions for the thermal atomic layer deposition of Ru on itself. The slab was cut from the crystal at rev-vdW-DF2's lattice (a = 2.711, c = 4.276 Å), and is 6.4 Å thick, with its lowest 50% of atoms held. In rev-vdW-DF2's tests of this slab with Cl, CO and an adatom, a finer k-mesh than the energies' moved an energy of adsorption by up to 0.01 eV (0.5%), a wider cell (where the site was the same) by 0.01 eV (0.6%), and more held layers by 0.07 eV (3.3%), where the percentages are of those energies' mean size.", "method": "Plane-wave PAW DFT in our DFT code. rev-vdW-DF2 made the structures and vibrations, from starts that learned potentials proposed, and r²SCAN+rVV10, optB88-vdW and RPBE are single points on those structures. optB88-vdW is close kin to rev-vdW-DF2, so their agreement shows little, and RPBE has no dispersion, so it binds large fragments too weakly. A star marks what is adsorbed. Each fragment is alone in its cell on a clean face, where a film that grows is crowded and rough. Energies are electronic, with no zero-point energy unless they say so. The slab is Ru64, with its lowest 32 atoms held, in a cell of 1.02 nm² by 25 Å, with a dipole correction. Its k-mesh is 2×2 shifted for structures and 3×3 shifted for energies, which are extrapolated from a Gaussian smearing of 0.2 eV. Each energy had a search for lower electronic states. rev-vdW-DF2's also tested for a magnet, and the other methods have spin only where it found one. Wavenumbers are with the slab held still, so by the reduced mass the stretch of a bond to one of its atoms is too low, by up to about half where that atom is much the lighter. Reactants and products are each at their lowest found, and apart, from runs that aren't among those timed here. Atoms count as bonded within 1.22 times the sum of their covalent radii plus 0.1 Å, and hollows of different stacking aren't told apart.", "search": "The learned potential PET-MAD began 36 scans and 80 guesses with the bonds half made, and refined the lowest, which it also tried at 24 other places. Another learned potential climbed from 32 copies of the lowest tops. DFT tried 2 of the lowest paths, and a lower one may exist. Moves between sites and conformers are taken to be faster than the step. One calculator jumped between all these structures, which is the likely cause of any warning on its trajectory's energy.", "known_errors": ["Against 15 barriers of small molecules on Ru, Rh, Ir and NiAl, derived from measurements (three are those of functionals that match molecular beams, one of them RPBE), the mean absolute error was 0.41 eV (46% of the mean size) in rev-vdW-DF2, 0.50 (55%) in r²SCAN+rVV10, 0.35 (39%) in optB88-vdW and 0.16 (18%) in RPBE. On average rev-vdW-DF2 put the 7 from the gas 0.56 eV (77%) too low, the 5 splittings on the surface 0.29 eV (31%) too low and the 3 recombinations 0.28 eV (22%) too high. In rev-vdW-DF2, 29 differences between them of over 0.2 eV (0.87 on average) were 58% off, and 86% had the right sign. So rev-vdW-DF2 missed our pass mark (0.2 eV and 25%, with differences under 50% off and 85% right in sign). RPBE met it. Trends between faces are barely tested. No measured case had a halogen, a precursor or a large ligand, or was on Mo or a silicide.", "A random 162 steps were searched again on PET-MAD alone, about three times as hard and from another seed. In rev-vdW-DF2 its top was over 0.1 eV lower (about 14% of a typical barrier) in 24, and that much higher in 11. Only 10 of the lower ones were converged saddles that lead to the products, and those were at most 0.5 eV lower.", "As a test of the program alone, VASP made r²SCAN+rVV10 single points on the same structures for 1099 steps of smaller fragments without spin. Its barriers differed from our DFT code's by a mean 0.004 eV (0.6% of their mean size), and by at most 0.03."], "outcome": "The top is a saddle that was converged on DFT's forces, with a negative curvature along its mode. DFT relaxations from its two sides gave the structures before and after it. Those could stop at 0.05 eV/Å, so either may be a shelf and no true minimum.", "top_above_the_reactants_eV": {"rev-vdW-DF2": 0.95, "r²SCAN+rVV10": 0.93, "optB88-vdW": 0.89, "RPBE": 1.08, "range": "0.19 eV, 20% of their mean size (0.06 eV without RPBE)"}, "reaction_energy_eV": {"rev-vdW-DF2": 0.93, "r²SCAN+rVV10": 0.95, "optB88-vdW": 0.86, "RPBE": 0.93, "range": "0.09 eV, 10% of their mean size (0.09 eV without RPBE)", "signs": "agree"}, "rates": {"about": "By transition-state theory, at kT/h over the highest in free energy of the top and the two sides, with no tunnelling, diffusion or count of equivalent paths. Where two fragments meet, a constant is per site, and is to be multiplied by both coverages. The adsorbate's atoms vibrate harmonically on a rigid slab, with imaginary modes and those under 50 cm⁻¹ raised to that, which understates the entropy of what is loosely bound.", "°C": [200, 300, 400], "forward": {"rev-vdW-DF2_zero_point_change_to_the_top_eV": -0.1, "rev-vdW-DF2_prefactor_over_the_top_at_300_°C_per_s": "1.4e+12", "log10_rate_constant_per_s": {"rev-vdW-DF2": [3.0, 4.7, 5.8], "r²SCAN+rVV10": [3.2, 4.8, 5.9], "optB88-vdW": [3.7, 5.2, 6.3], "RPBE": [1.6, 3.5, 4.8], "range": [2.1, 1.7, 1.5], "range_without_RPBE": [0.7, 0.5, 0.5]}}, "backward": {"rev-vdW-DF2_zero_point_change_to_the_top_eV": 0.0, "rev-vdW-DF2_prefactor_over_the_top_at_300_°C_per_s": "2.0e+11", "log10_rate_constant_per_s": {"rev-vdW-DF2": [11.2, 11.2, 11.1], "r²SCAN+rVV10": [11.6, 11.5, 11.4], "optB88-vdW": [11.1, 11.1, 11.1], "RPBE": [9.7, 10.0, 10.1], "range": [1.9, 1.5, 1.3], "range_without_RPBE": [0.5, 0.4, 0.3]}}}, "in_rev-vdW-DF2": {"apart": {"HCOOH*": "O to 1 Ru", "Cl*": "Cl to 3 Ru", "HCl*": "Cl to 1 Ru", "HCOO*": "O to 1 Ru (×2)"}, "along_the_path": {"before": {"eV_against_the_top_on_the_structures_mesh": -0.66, "parting_O4–H5_Å": 0.98, "forming_H5–Cl6_Å": 3.27, "bonded": "O to 1 Ru (×2); Cl to 3 Ru"}, "top": {"eV_against_the_top_on_the_structures_mesh": 0.0, "parting_O4–H5_Å": 1.56, "forming_H5–Cl6_Å": 1.38, "bonded": "O to 1 Ru (×2); Cl to 1 Ru"}, "after": {"eV_against_the_top_on_the_structures_mesh": 0.0, "parting_O4–H5_Å": 1.7, "forming_H5–Cl6_Å": 1.35, "bonded": "O to 1 Ru (×2); Cl to 1 Ru"}}, "at_the_top": {"bonds_to_the_slab_Å": {"O1–Ru(s)": [2.14], "O4–Ru(s)": [2.2], "Cl6–Ru(s)": [2.55]}, "own_bonds_Å": {"O1–C2": 1.25, "C2–H3": 1.11, "C2–O4": 1.29, "H5–Cl6": 1.38}, "bader_charge_e": -0.58, "bader_charges_e": {"O1": -1.12, "C2": 1.55, "H3": 0.09, "O4": -1.13, "H5": 0.41, "Cl6": -0.38}, "work_function_eV": {"clean": 5.3, "with_it": 4.63}, "d_band_centre_of_the_bonded_atoms_when_clean_eV": -1.46, "largest_move_of_a_slab_atom_Å": 0.06, "wavenumbers_cm-1": "41i 74 92 113 137 177 252 284 311 596 731 757 962 1234 1328 1473 1837 2958", "structure_Å": "O1 0.00 0.00 2.14; C2 0.57 -0.93 2.74; H3 0.39 -1.03 3.83; O4 1.40 -1.79 2.23; H5 2.73 -1.02 2.53; Cl6 3.59 0.05 2.48; Ru(s) 0.19 0.34 0.03; Ru(s) 1.56 -2.02 0.05; Ru(s) 2.97 0.37 0.02"}}, "run_times": ["a search for a fragment's poses with the learned potential PET-MAD (69 atoms): 489 s on 16 vCPUs (AMD EPYC).", "a search for a step's saddles with the learned potential PET-MAD (70 atoms): 3,032 s on 16 vCPUs (AMD EPYC).", "rev-vdW-DF2 search for a saddle and its ends in our DFT code, with the learned potential PET-MAD choosing the steps, 2 runs (70 atoms): 690 to 828 s each on 16 vCPUs (AMD EPYC).", "rev-vdW-DF2 relaxation of a slab in our DFT code (64 atoms): 29 s on 16 vCPUs (AMD EPYC).", "rev-vdW-DF2 single point on a slab in our DFT code, with a search for lower electronic states, 3 runs (64 to 70 atoms): 18 to 442 s each on 16 vCPUs (AMD EPYC).", "r²SCAN+rVV10 single point on a slab in our DFT code, with a search for lower electronic states, 2 runs (64 to 70 atoms): 115 to 222 s each on 16 vCPUs (AMD EPYC).", "optB88-vdW single point on a slab in our DFT code, with a search for lower electronic states, 2 runs (64 to 70 atoms): 35 to 76 s each on 16 vCPUs (AMD EPYC).", "RPBE single point on a slab in our DFT code, with a search for lower electronic states, 2 runs (64 to 70 atoms): 31 to 74 s each on 16 vCPUs (AMD EPYC).", "searches for saddles and their ends with a learned potential, and not DFT (70 atoms): 44 s on one shared H100.", "rev-vdW-DF2 force constants of an adsorbate by finite differences in our DFT code (70 atoms): 853 s on 16 vCPUs (AMD EPYC)."]}